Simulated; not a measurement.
{"formula": "C24H20Mn3N10O10", "space_group": "P-1", "property": "band gap", "method": {"name": "HSE06, without phonons or spin–orbit coupling", "program": "dft", "known_error": "In our tests on eight chalcogenides of divalent manganese, HSE06 missed the measured gap by 0.3 eV on average, and was about 1 eV too narrow in the one oxide."}, "notes": ["The least direct gap is taken within one spin.", "Excitations within a partly filled d shell can absorb light far below this gap.", "Coordinates of k are in the reciprocal axes of the conventional cell.", "The remaining notes are on the crystal's structure and ground state.", "r²SCAN makes azides too stable beside N₂. So an azide can seem stable though the real one would release energy by giving off N₂.", "r²SCAN+rVV10 can choose the wrong magnetic order, or give one to a crystal that really has none."], "caution": "The crystal's structure or ground state is in some doubt; see the notes after the results.", "values": {"band_gap_eV": 2.93, "gap_type": "between opposite spins", "valence_top_at": "zone-boundary point k = (0.5, 0.5, 0.5)", "conduction_bottom_at": "Γ", "least_direct_gap_eV": 2.97, "least_direct_gap_at": "zone-boundary point k = (0.5, 0, 0.5)"}, "structure": {"cell": {"a": 6.427, "b": 10.026, "c": 11.469, "alpha": 72.08, "beta": 75.03, "gamma": 86.02}, "sites": [["Mn", "1a", 0, 0, 0], ["Mn", "2i", 0.2694, 0.1637, 0.1801], ["C", "2i", 0.0095, 0.4918, 0.6664], ["C", "2i", 0.0179, 0.3827, 0.305], ["C", "2i", 0.0814, 0.6293, 0.2416], ["C", "2i", 0.1455, 0.0212, 0.7032], ["C", "2i", 0.194, 0.6209, 0.123], ["C", "2i", 0.2122, 0.4906, 0.1021], ["C", "2i", 0.2771, 0.084, 0.467], ["C", "2i", 0.2709, 0.1138, 0.5786], ["C", "2i", 0.3037, 0.7465, 0.0222], ["C", "2i", 0.3786, 0.2337, 0.5706], ["C", "2i", 0.4858, 0.2793, 0.346], ["C", "2i", 0.4873, 0.3172, 0.4522], ["O", "2i", 0.0289, 0.9272, 0.7008], ["O", "2i", 0.1643, 0.0463, 0.8017], ["O", "2i", 0.2639, 0.8655, 0.0403], ["O", "2i", 0.3945, 0.952, 0.2088], ["O", "2i", 0.434, 0.7274, 0.9265], ["N", "2i", 0.1286, 0.3732, 0.1915], ["N", "2i", 0.1844, 0.1756, 0.0046], ["N", "2i", 0.2763, 0.2641, 0.9111], ["N", "2i", 0.3665, 0.35, 0.8228], ["N", "2i", 0.3806, 0.165, 0.3528], ["H", "2i", 0.0479, 0.7151, 0.6257], ["H", "2i", 0.0669, 0.7297, 0.2599], ["H", "2i", 0.1005, 0.4891, 0.5734], ["H", "2i", 0.1944, -0.0077, 0.4693], ["H", "2i", 0.3012, 0.4804, 0.0112], ["H", "2i", 0.3648, 0.9129, 0.146], ["H", "2i", 0.3755, 0.2609, 0.6555], ["H", "2i", 0.429, 0.5878, 0.5594], ["H", "2i", 0.4329, 0.6574, 0.7482], ["H", "2i", 0.449, 0.0486, 0.804]], "relaxed_in": "r²SCAN+rVV10", "starting_structure": "a measured one from the Crystallography Open Database"}, "ground_state": {"method": "r²SCAN+rVV10", "program": "dft", "energy_above_hull_meV_per_atom": 233, "band_gap_eV": 1.54, "magnetic_order": "ferrimagnetic", "kind_of_order_is_decided_in_this_method": false}, "notes_on_the_results": {"notes": ["The valence top is in the majority spin, and the conduction bottom in the other.", "The remaining notes are on the crystal's structure and ground state.", "Its volume ends 8% smaller than in the measured structure from which it began.", "The magnetic order is undecided, since the lowest states are too close to rank with confidence."]}, "run_times": {"this_property": ["HSE06 single point with band energies (67 atoms, 12 k-points, bands at 8 k-points, spin-polarised): 60 s on 32 vCPUs (AMD EPYC)."]}}